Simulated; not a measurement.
{"formula": "Sr2IrO4", "space_group": "I4/mmm", "property": "Bader charges", "method": {"name": "r²SCAN, with Bader's analysis of the density", "program": "our DFT code", "known_error": "In our tests on over 100 crystals, our DFT code's and VASP's mean charges of an element differed by 0.01 e in the median, and by about 0.3 e at most, in perchlorates, where our DFT code's match a calculation with all the electrons."}, "notes": ["Sites are numbered by element in the order of the structure's list, and are given only where an element's atoms differ by 0.05 e or more.", "A Bader charge is not an oxidation state: in a salt it's usually smaller, and in an alloy it also counts how the atoms share the space.", "Our own script averages the atoms' charges, and gives any maximum of the density on a bond between two like atoms of a non-metal or metalloid to those atoms.", "Electrons between the atoms, as in an electride, count as an atom's unless the density has a maximum there.", "The values leave out spin–orbit coupling.", "The remaining notes are on the crystal's structure and ground state.", "A real form can lie above another if it is made at high pressure or temperature. DFT can also misrank two forms, as r²SCAN puts rutile above anatase, and hcp Co above bcc.", "Without a U, r²SCAN can turn an insulating oxide or halide with moments into a metal.", "The magnetic orders were compared without spin–orbit coupling, which is strong on Ir, and can change which is lowest.", "r²SCAN can give a metal moments that are too large, or that the real one lacks, and can choose the wrong order."], "caution": "The crystal's structure or ground state is in some doubt; see the notes after the results.", "structure": {"cell": {"a": 3.911, "c": 12.667}, "sites": [["Sr", "4e", 0, 0, 0.3538], ["Ir", "2a", 0, 0, 0], ["O", "4c", 0, 0.5, 0], ["O", "4e", 0, 0, 0.1626]], "relaxed_in": "r²SCAN", "starting_structure": "a calculated one from the Materials Project"}, "values": {"mean_charges_e": {"Sr": 1.6, "Ir": 1.78, "O": -1.24}, "charges_of_unlike_sites_e": {"O1": -1.16, "O2": -1.32}, "mean_basin_volumes_Å3": {"Sr": 16.4, "Ir": 11.4, "O": 13.2}}, "ground_state": {"method": "r²SCAN", "program": "our DFT code", "energy_above_hull_meV_per_atom": 26, "magnetic_order": "ferromagnetic", "kind_of_order_is_decided_in_this_method": false}, "notes_on_the_results": {"notes": ["The remaining notes are on the crystal's structure and ground state.", "Another structure of this formula, a measured one (COD 1521812) in space group I4_1/acd, lies 19 meV per atom below the crystal.", "The magnetic order is undecided, since the lowest states are too close to rank with confidence.", "Spin–orbit coupling takes the ground state's density of states at the Fermi level from 0.30 to 0.36 per eV per atom.", "Spin–orbit coupling takes the ground state's largest spin moment from 0.42 to 0.14 μB."]}, "run_times": {"this_property": ["Our DFT code, r²SCAN single point with Bader charges (7 atoms, 972 k-points, spin-polarised): 28 s on 4 vCPUs (AMD EPYC)."]}}